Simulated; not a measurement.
{"formula": "LaYGe2", "space_group": "Pmc2_1", "property": "relaxed structure and formation energy", "method": {"name": "r²SCAN", "program": "dft", "known_error": "On alloys and other crystals with few anions or none in our tests, it missed measured formation enthalpies by 0.05 eV per atom and volumes by 1.5% on average. Its competing phases and elements may have used any of our builds. Put on one zero, their energies agreed within 0.13 meV per atom in nine of ten, but about one magnetic run in fifty ended in another state."}, "notes": ["A learned potential took the relaxation's first steps, and DFT finished it. No distortion of lower symmetry was looked for, except any that an order of spins or orbitals brings, so the crystal may be unstable against one.", "The hull is built from a list of measured and predicted phases of these elements, in the same method. Most of those were relaxed by a learned potential and then loosely by DFT, which in a few left the potential's cell as it was.", "In our tests the cohesive energies of 22 transition metals missed by 0.4 eV per atom on average, and a compound carries its elements' errors in proportion.", "The states at the Fermi level are averaged over about 0.1 eV.", "A label such as Ge1 counts that element's sites, in the structure's order.", "The formation energy is relative to double hcp La, hcp Y (ferromagnetic in r²SCAN, unlike the real metal; the moments lower that metal by about 40 meV per Y atom) and diamond Ge.", "Our list of phases has no other structure of this formula, so none was compared."], "caution": "Some of these results are doubtful; see the notes after them.", "values": {"formation_energy_eV_per_atom": -0.915, "energy_above_hull_meV_per_atom": 51, "cohesive_energy_eV_per_atom": 4.87, "band_gap_eV": 0.0, "states_at_fermi_level_per_eV_per_atom": 0.54, "unenhanced_sommerfeld_coefficient_mJ_per_K2_per_mol_of_atoms": 1.26, "density_g_per_cm3": 6.2, "volume_Å3_per_atom": 24.98, "magnetic_order": "ferromagnetic", "kind_of_order_is_decided_in_this_method": false, "net_moment_μB_per_formula_unit": 0.25, "dimensions_of_bonding": 3, "is_polar": true, "nearest_neighbours_Å": {"Ge–Ge": 2.67, "La–Ge": 3.06, "Y–Ge": 3.07}, "neighbours": {"La": "7 Ge at 3.06 to 3.36 Å and 6 Y (2 at 3.78, 2 at 3.80 and 2 at 3.88 Å)", "Y": "7 Ge at 3.07 to 3.29 Å and 6 La (2 at 3.78, 2 at 3.80 and 2 at 3.88 Å)", "Ge1": "2 Ge at 2.67 Å (99° apart), 3 La (1 at 3.06, 1 at 3.35 and 1 at 3.36 Å) and 4 Y at 3.07 Å", "Ge2": "2 Ge at 2.67 Å (99° apart), 4 La (2 at 3.09 and 2 at 3.10 Å) and 3 Y (1 at 3.17, 1 at 3.26 and 1 at 3.29 Å)"}, "lowest_mixture_of_other_formulas": [{"formula": "La2Y3Ge4", "space_group": "P2_1/c", "share_of_atoms": 0.643, "formation_energy_eV_per_atom": -1.013, "structure_is_from": "Alexandria"}, {"formula": "La3Ge5", "space_group": "Fdd2", "share_of_atoms": 0.286, "formation_energy_eV_per_atom": -0.855, "structure_is_from": "the Materials Project"}, {"formula": "YGe", "space_group": "Cmcm", "share_of_atoms": 0.071, "formation_energy_eV_per_atom": -0.977, "structure_is_from": "the Materials Project"}], "energy_above_that_mixture_meV_per_atom": 51}, "structure": {"cell": {"a": 4.051, "b": 5.976, "c": 8.255}, "sites": [["La", "2a", 0, 0.132, 0], ["Y", "2b", 0.5, 0.37, 0.3612], ["Ge", "2a", 0, 0.3934, 0.6402], ["Ge", "2b", 0.5, 0.1223, 0.7173]], "relaxed_in": "r²SCAN", "before_relaxation": {"source": "a calculated one from the Alexandria database", "space_group": "Pmc2_1", "cell": {"a": 4.075, "b": 5.966, "c": 8.261}, "sites": [["La", "2a", 0, 0.1319, 0], ["Y", "2b", 0.5, 0.37, 0.3634], ["Ge", "2a", 0, 0.3936, 0.6416], ["Ge", "2b", 0.5, 0.1187, 0.7189]]}}, "notes_on_the_results": {"notes": ["The magnetic order is undecided, since the lowest states are too close to rank with confidence. DFT often gives a metal weak moments that the real one lacks, so this one's may not be real."]}, "run_times": {"relaxation_and_ground_state": ["The learned potential PET-MAD, first guess at the structure, which DFT may not use (8 atoms): 12 s on 4 vCPUs (AMD EPYC).", "r²SCAN single point, 6 runs (8 atoms): from 15 s (144 k-points, light settings) to 69 s (144 k-points, spin-polarised, light settings) on 4 vCPUs (Intel Xeon), summing to 4.0 min.", "r²SCAN single point, 5 runs (spin-polarised): from 7 s (16 atoms, 72 k-points, light settings) to 17 s (8 atoms, 432 k-points) on 16 vCPUs (AMD EPYC), summing to 54 s.", "r²SCAN relaxation (8 atoms, 200 k-points, spin-polarised, 5 steps): 38 s on 16 vCPUs (Intel Xeon).", "r²SCAN single point with band energies (8 atoms, 432 k-points, bands at 204 k-points, spin-polarised): 1.8 min on 16 vCPUs (Intel Xeon).", "Together these used 70 vCPU-minutes."]}}